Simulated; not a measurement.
{"formula": "CuPdO3", "space_group": "P-1", "property": "refractive index and optical absorption", "method": {"name": "r²SCAN by independent particles, moved to HSE06's gap, without excitons, local fields, phonons or spin–orbit coupling", "program": "dft", "known_error": "We have no test on magnets, and in our tests on 54 other crystals with direct gaps over 1.2 eV, it missed the refractive index measured below the gap by 3% on average."}, "notes": ["The onsets share the error of HSE06's gap. In our tests on nine magnetic oxides of copper, HSE06's gap was always wider than the measured one, by 1.4 eV on average.", "Coordinates of k are in the reciprocal axes of the conventional cell.", "The remaining notes are on the crystal's structure and ground state.", "r²SCAN binds monovalent Cu in oxides too weakly against divalent Cu and the metal, by about 0.1 eV for each Cu atom in our test against measurement. So it makes Cu₂O unstable against CuO and Cu, though the real one is stable.", "r²SCAN can choose the wrong magnetic order, or give one to a crystal that really has none."], "caution": "Some of these results are doubtful; see the notes after them.", "structure": {"cell": {"a": 4.956, "b": 5.094, "c": 5.248, "alpha": 64.69, "beta": 89.13, "gamma": 63.74}, "sites": [["Cu", "2i", 0.1411, 0.2271, 0.4339], ["Pd", "2i", 0.3383, 0.8149, 0.0244], ["O", "2i", 0.0515, 0.0027, 0.2561], ["O", "2i", 0.2693, 0.2774, 0.762], ["O", "2i", 0.4286, 0.342, 0.2398]], "relaxed_in": "r²SCAN", "starting_structure": "a calculated one from the Open Quantum Materials Database"}, "values": {"refractive_index_at_long_wavelengths": 3.14, "electronic_permittivity": 9.85, "refractive_index_at_589_nm": 3.62, "refractive_index_at_589_nm_by_polarisation": {"at 34° from a": 3.59, "at 8° from b": 3.64, "at 32° from c": 3.65}, "birefringence_at_long_wavelengths": 0.053, "birefringence_at_589_nm": 0.061, "abbe_number": null, "onset_of_direct_absorption_at_1_per_μm_eV": 2.5, "onset_above_band_gap_eV": 0.12, "onset_of_direct_absorption_at_10_per_μm_eV": 2.58, "direct_absorption_at_589_nm_per_μm": 0, "efficiency_of_an_ideal_solar_cell_0.5_μm_thick_by_direct_absorption_percent": 11.7}, "ground_state": {"method": "r²SCAN", "program": "dft", "energy_above_hull_meV_per_atom": 28, "magnetic_order": "antiferromagnetic", "kind_of_order_is_decided_in_this_method": false}, "notes_on_the_results": {"notes": ["Every transition is moved up by 1.81 eV, which makes the least direct gap 2.50 eV, as in HSE06. The band gap in HSE06 is 2.38 eV, and without phonons nothing is absorbed between the two.", "The transition across r²SCAN's least direct gap, at a point near k = (0.07, 0.44, 0.14), is weak: its Kane energy 2|p|²/m is 0.13 eV, as a mean over polarisations. No transition at that point up to 3.0 eV higher has a mean Kane energy of 1 eV. But absorption is strong just above that gap, so the transition across the least direct gap doesn't describe the edge.", "The polarisations' onsets lie close together: their spread, from where one reaches 1 per μm to where all do, is 0.06 eV.", "Up to 10 eV, the mean ε₂, smoothed by 0.1 eV, has a peak of 17 at 4.1 eV.", "The mean index rises by 0.8721 from 656 to 486 nm, for an Abbe number of 3.0, which doesn't count, since the crystal absorbs at or near those wavelengths.", "Sunlight (AM1.5G) offers 7.8 mA/cm² above the band gap of 2.38 eV, of which a film 500 nm thick on a mirror, with no reflection at its front, absorbs 6.1 by direct transitions. With only the radiative loss of a perfect absorber with that gap, a film's efficiency would be 11.7%. That is as uncertain as the absorption near the edge.", "The shift exceeds the gap that it corrects, so the strength of the absorption near the edge is uncertain. Where that absorption is strong, the index is uncertain too, even at long wavelengths. In a magnet one shift for all transitions is crude, and those within an ion's own shell, which colour many such crystals, are missing.", "The remaining notes are on the crystal's structure and ground state.", "The crystal's relaxation began in space group R-3 with 10 atoms in the primitive cell, and didn't keep that symmetry.", "Another structure of this formula, one from Alexandria in space group Cmmm, lies 28 meV per atom below the crystal.", "The magnetic order is undecided, since the states that were compared may fill their orbitals differently.", "Against the structure on which the magnetic orders were first compared, the lowest one's relaxation strains the crystal by up to 9.4% and shifts atoms by up to 0.13 Å.", "Without a U, the gap in r²SCAN of a compound with moments on an open d shell can be several times too narrow."]}, "run_times": {"this_property": ["HSE06 single point with band energies (10 atoms, 80 k-points, bands at 9 k-points, spin-polarised): 64 s on 16 vCPUs (Intel Xeon).", "r²SCAN single point with independent-particle optics (10 atoms, 392 k-points, 91 bands, k·p interpolation between the k-points, spin-polarised): 2.2 min on 16 vCPUs (Intel Xeon).", "r²SCAN single point with independent-particle optics (10 atoms, 392 k-points, 1 k-point for the optics, 23 empty bands, spin-polarised): 64 s on 16 vCPUs (Intel Xeon).", "Together these used 69 vCPU-minutes."]}}